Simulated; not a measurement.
{"formula": "NaCuAsO4", "space_group": "P2_1/c", "property": "Bader charges", "method": {"name": "r²SCAN+U (U = 3 eV on Cu), with Bader's analysis of the density", "program": "our DFT code", "known_error": "In our tests on over 100 crystals, our DFT code's and VASP's mean charges of an element differed by 0.01 e in the median, and by about 0.3 e at most, in perchlorates, where our DFT code's match a calculation with all the electrons."}, "notes": ["Sites are numbered by element in the order of the structure's list, and are given only where an element's atoms differ by 0.05 e or more.", "A Bader charge is not an oxidation state: in a salt it's usually smaller, and in an alloy it also counts how the atoms share the space.", "Our own script averages the atoms' charges, and gives any maximum of the density on a bond between two like atoms of a non-metal or metalloid to those atoms.", "The remaining notes are on the crystal's structure and ground state.", "In our tests on ten oxides and oxychlorides of divalent Cu, the gap in r²SCAN with a U missed measured ones by 0.4 eV on average, and was from 1.0 too narrow to 0.4 too wide.", "r²SCAN+U can choose the wrong magnetic order, or give one to a crystal that really has none."], "structure": {"cell": {"a": 5.984, "b": 10.796, "c": 10.405, "beta": 91.44}, "sites": [["Na", "4e", 0.126, 0.1508, 0.3806], ["Na", "4e", 0.3696, 0.6308, 0.1196], ["Cu", "4e", 0.1498, 0.6182, 0.5114], ["Cu", "4e", 0.3722, 0.1004, 0.7794], ["As", "4e", 0.1264, 0.6206, 0.8237], ["As", "4e", 0.3742, 0.1364, 0.0919], ["O", "4e", 0.1046, 0.03, 0.6685], ["O", "4e", 0.1175, 0.7143, 0.9544], ["O", "4e", 0.1327, 0.7021, 0.6853], ["O", "4e", 0.1449, 0.0439, 0.089], ["O", "4e", 0.3458, 0.2332, 0.2155], ["O", "4e", 0.361, 0.5333, 0.842], ["O", "4e", 0.3845, 0.5545, 0.377], ["O", "4e", 0.4012, 0.2049, 0.9484]], "relaxed_in": "r²SCAN+U (U = 3 eV on Cu)", "starting_structure": "a measured one from the Crystallography Open Database"}, "values": {"mean_charges_e": {"Na": 0.89, "Cu": 1.29, "As": 2.83, "O": -1.25}, "charges_of_unlike_sites_e": {"O1": -1.26, "O2": -1.27, "O3": -1.25, "O4": -1.21, "O5": -1.25, "O6": -1.29, "O7": -1.22, "O8": -1.25}, "mean_basin_volumes_Å3": {"Na": 8.3, "Cu": 9.9, "As": 7.4, "O": 14.6}}, "ground_state": {"method": "r²SCAN+U", "program": "our DFT code", "energy_above_hull_meV_per_atom": 0, "magnetic_order": "ferrimagnetic"}, "notes_on_the_results": {"notes": ["The remaining notes are on the crystal's structure and ground state.", "Its opposed Cu moments are equal, as in an antiferromagnet, and it counts as ferrimagnetic only because no symmetry relates their sites."]}, "run_times": {"this_property": ["Our DFT code, r²SCAN+U single point with Bader charges (56 atoms, 72 k-points, spin-polarised): 4.0 min on 16 vCPUs (Intel Xeon)."]}}